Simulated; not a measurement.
{"formula": "LaPdBeN", "space_group": "P4/nmm", "property": "relaxed structure and formation energy", "method": {"name": "r²SCAN", "program": "dft", "known_error": "On compounds other than oxides and halides in our tests, it missed measured formation enthalpies by 0.06 eV per atom and volumes by 1.6% on average. Its competing phases and elements may have used any of our builds. Put on one zero, their energies agreed within 0.13 meV per atom in nine of ten, but about one magnetic run in fifty ended in another state."}, "notes": ["A learned potential took the relaxation's first steps, and DFT finished it. No distortion of lower symmetry was looked for, except any that an order of spins or orbitals brings, so the crystal may be unstable against one.", "The hull is built from a list of measured and predicted phases of these elements, in the same method. Most of those were relaxed by a learned potential and then loosely by DFT, which in a few left the potential's cell as it was.", "In our tests the cohesive energies of 22 transition metals missed by 0.4 eV per atom on average, and a compound carries its elements' errors in proportion.", "The states at the Fermi level are averaged over about 0.1 eV.", "Our list of phases has no other structure of this formula, so none was compared."], "structure": {"origin_choice": 2, "cell": {"a": 3.894, "c": 8.041}, "sites": [["La", "2c", 0.25, 0.25, 0.3396], ["Pd", "2a", 0.75, 0.25, 0], ["Be", "2c", 0.25, 0.25, 0.8409], ["N", "2c", 0.25, 0.25, 0.6416]], "relaxed_in": "r²SCAN", "before_relaxation": {"source": "a calculated one from the Alexandria database", "space_group": "P4/nmm", "origin_choice": 2, "cell": {"a": 3.911, "c": 8.05}, "sites": [["La", "2c", 0.25, 0.25, 0.3394], ["Pd", "2a", 0.75, 0.25, 0], ["Be", "2c", 0.25, 0.25, 0.8399], ["N", "2c", 0.25, 0.25, 0.6403]]}}, "values": {"formation_energy_eV_per_atom": -1.143, "energy_above_hull_meV_per_atom": 0, "cohesive_energy_eV_per_atom": 5.3, "band_gap_eV": 0.0, "states_at_fermi_level_per_eV_per_atom": 0.24, "unenhanced_sommerfeld_coefficient_mJ_per_K2_per_mol_of_atoms": 0.57, "density_g_per_cm3": 7.31, "volume_Å3_per_atom": 15.24, "magnetic_order": "none", "dimensions_of_bonding": 3, "is_polar": false, "nearest_neighbours_Å": {"Be–N": 1.6, "Pd–Be": 2.33, "La–N": 2.43}, "neighbours": {"La": "5 N (1 at 2.43 and 4 at 2.76 Å), 4 Be at 3.11 Å, 4 Pd at 3.35 Å and 8 La (4 at 3.77 and 4 at 3.89 Å)", "Pd": "4 Be at 2.33 Å, 4 Pd at 2.75 Å and 4 La at 3.35 Å", "Be": "1 N at 1.60 Å, 4 Pd at 2.33 Å and 4 La at 3.11 Å", "N": "1 Be at 1.60 Å and 5 La (1 at 2.43 and 4 at 2.76 Å) [NBeLa₅ octahedron, uneven bonds, angles 87 to 93°]"}, "shortest_distances_of_other_pairs_Å": {"Be–Be": 3.76}, "lowest_mixture_of_other_formulas": [{"formula": "Be3N2", "space_group": "Ia-3", "share_of_atoms": 0.417, "formation_energy_eV_per_atom": -1.219, "structure_is_from": "the Materials Project"}, {"formula": "La3Pd5", "space_group": "Fdd2", "share_of_atoms": 0.333, "formation_energy_eV_per_atom": -0.879, "structure_is_by_analogy": true}, {"formula": "LaN", "space_group": "I4mm", "share_of_atoms": 0.167, "formation_energy_eV_per_atom": -1.531, "structure_is_from": "our own calculations"}, {"formula": "LaPd", "space_group": "Cmcm", "share_of_atoms": 0.083, "formation_energy_eV_per_atom": -0.844, "structure_is_from": "the Materials Project"}], "energy_above_that_mixture_meV_per_atom": -16}, "notes_on_the_results": {"notes": ["Through its 5 N, La shares edges with 8 La, and corners with 4 La (La–N–La 174°). That count leaves out Pd and Be.", "The formation energy is relative to double hcp La, fcc Pd (ferromagnetic in r²SCAN, unlike the real metal; the moments lower that metal by about 10 meV per Pd atom), hcp Be and N₂ molecules.", "The LaN in the mixture lies 12 meV per atom below a measured form, which is in space group Fm-3m (COD 1537959).", "The relaxed crystal is itself among the listed phases, one from Alexandria.", "No lower state came from starting with parallel spins.", "Its electrons could fill whole bands, but these overlap the next by at least 1.68 eV."]}, "run_times": {"relaxation_and_ground_state": ["The learned potential PET-MAD, first guess at the structure, which DFT may not use (8 atoms): 14 s on 4 vCPUs (AMD EPYC).", "r²SCAN single point, 5 runs (8 atoms): from 9 s (294 k-points, spin-polarised, light settings) to 23 s (810 k-points) on 4 vCPUs (Intel Xeon), summing to 75 s.", "r²SCAN relaxation (8 atoms, 294 k-points, 6 steps): 27 s on 4 vCPUs (Intel Xeon).", "r²SCAN relaxation (8 atoms, 810 k-points, 8 steps): 18 s on 16 vCPUs (Intel Xeon).", "r²SCAN single point with band energies (8 atoms, 384 k-points, bands at 186 k-points): 13 s on 4 vCPUs (Intel Xeon).", "Together these used 13 vCPU-minutes."]}}